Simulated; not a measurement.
{"material": "amorphous SiO₂/largely crystalline HfO₂ with an oxide layer of Ba", "family": "dipole layers between amorphous silica and largely crystalline hafnia", "design": {"dopant": "Ba", "codopant": null, "share": 50}, "added_cations_1e14_per_cm2": {"Ba": 7.26}, "method": "Learned potentials made this structure. NEP89 quenched the two films, and PET-MAD relaxed them, and then, with every mass set to 25 u, melted the middle of the stack at 5000 K, held it at 3200 K for 4.5 ps, cooled it to 1400 K in 9 ps and then to 100 K, and relaxed it. r²SCAN at 500 eV (PAW, Γ point, dipole correction) then relaxed it for up to 12 steps, towards 0.12 eV/Å. Atoms tagged 0 stayed where the potentials put them, and those tagged 2 moved as one body. The undoped stacks' and crystalline oxides' values were calculated beforehand in the DFT code, with the same PAW files. A threshold shift is the vacuum step of a blank, which is the same stack with a layer of HfO₂, less this stack's.", "check_against_measurements": "This method missed its check: for six elements, differences between mean shifts were 0.32 V off, where 0.25 was allowed and predicting no change gives 0.44. That supports a large change's direction, and not its size. The other quantities are unchecked. No measured shift was compared for Ba.", "limits": "There is no silicon channel, gate metal or fixed charge, and the layer was put at the interface by hand. The potentials have no explicit long-range electrostatics. PET-MAD's energies favour large dipoles more than r²SCAN's do, so it probably exaggerates differences between layers. The slab's free faces can set its gap. The melt's height is fixed by an assumed volume for each oxide, which the added thickness mostly repeats.", "note": "This is one small glass. Its step scatters from glass to glass by 0.6 to 1.2 V, depending on the layer, so only the mean of many is a prediction. A state's shares are as the DFT code divides it among the atoms, and another division would give other shares.", "zero_of_the_shifts": "The blank only adds HfO₂ to HfO₂, which should shift nothing, yet its vacuum step lies 0.26 ± 0.05 V from that of the stack with no layer, for an unknown cause. So the zero of these shifts is unsure by about that much, and those from the blank were mostly more negative than the measured ones.", "threshold_shift_of_all_cells_V": {"mean": -1.329, "standard_error": 0.079, "cells": 126, "mean_from_the_stack_with_no_layer": -1.066}, "r2SCAN": {"vacuum_step_hafnia_less_silica_eV": -0.266, "slab_gap_eV": 3.591, "highest_filled_state_shares": {"O": 0.94, "Si": 0.02, "Hf": 0.01, "Ba": 0.03}, "lowest_empty_state_shares": {"O": 0.59, "Si": 0.34, "Hf": 0.0, "Ba": 0.06}, "threshold_shift_V": -0.481, "largest_force_left_eV_per_angstrom": 0.505, "dopants": {"Ba": {"effective_coordination_number": 5.6, "oxygen_bond_angstrom": 2.722, "share_of_its_oxygens_on_Si": 0.53, "share_of_its_oxygens_on_Hf": 0.53}}, "Si_O_Si_bridges": 43, "oxygens_on_one_Si": 10, "O_O_bonds": 0}, "structure_from_the_learned_potentials": {"cell_angstrom": [10.5, 10.5, 30.0], "elements": "O Si Si O Si Si O O O O O O O O Si Si O Si O O Si O Si O O O O O O O O O Si Si Si Si O Si O O O O O O O O O Si Si Si O O Si O Si Si Si O O Si O Si O O O O O O O O Si O O O O Hf O Hf Hf O O Hf O O Hf O O O O O O O O O Hf O O O O Hf Hf O Hf Hf Hf O O Hf O Hf O O Hf Hf Hf O Hf O Hf Hf O Hf O O O O O O O O O O O O Hf O O Hf O O Hf Hf O O O Ba Ba O O O O Ba Ba Ba Ba Ba Ba O O O", "tags": "0011110101001001111010101000011110000011100111111000010001011110000010012121122121112112222211121212122112222122222112121111111221211112222112121111111111111111", "positions_angstrom": [[3.792, 8.636, 7.802], [7.759, 6.128, 6.069], [9.029, 1.145, 9.436], [2.446, 8.343, 12.237], [10.414, 8.837, 9.052], [8.315, 9.973, 14.876], [2.529, 9.743, 5.873], [4.176, 5.438, 10.057], [0.84, 8.974, 7.676], [9.672, 7.368, 9.169], [9.82, 1.981, 8.205], [0.315, 0.647, 6.185], [1.974, 0.378, 12.136], [5.934, 2.507, 5.779], [5.158, 8.145, 8.543], [3.128, 2.783, 14.806], [8.069, 3.543, 11.86], [3.191, 0.967, 9.251], [2.928, 2.745, 13.101], [5.305, 6.587, 8.161], [8.904, 1.766, 14.318], [7.894, 6.068, 7.68], [5.212, 6.433, 10.954], [7.062, 10.428, 5.733], [6.351, 3.262, 9.806], [6.581, 5.103, 5.621], [7.075, 1.338, 7.931], [5.059, 8.904, 5.496], [7.426, 7.683, 5.66], [5.31, 7.973, 10.176], [4.671, 2.646, 15.282], [2.269, 1.553, 15.418], [7.404, 4.267, 10.571], [0.003, 4.905, 6.208], [1.467, 10.311, 6.958], [2.9, 5.617, 6.002], [6.392, 8.9, 7.801], [5.436, 4.038, 6.086], [0.07, 4.293, 12.096], [4.804, 6.641, 12.439], [7.385, 0.988, 10.145], [0.161, 3.307, 6.055], [8.515, 2.015, 5.882], [6.664, 5.671, 10.883], [8.659, 3.252, 14.816], [0.819, 9.071, 10.359], [4.615, 0.922, 12.138], [9.68, 3.001, 11.872], [6.178, 1.753, 9.198], [7.073, 1.446, 6.312], [10.377, 5.223, 7.807], [4.625, 1.343, 8.51], [3.629, 8.592, 6.166], [8.709, 4.773, 9.737], [6.535, 8.962, 6.162], [9.963, 1.967, 6.585], [4.356, 5.309, 8.426], [2.926, 2.079, 10.425], [9.2, 5.596, 5.487], [3.161, 1.556, 12.005], [3.224, 10.022, 10.039], [2.158, 9.49, 11.202], [9.323, 10.063, 9.138], [1.372, 5.433, 5.534], [4.016, 4.548, 5.415], [2.956, 5.472, 7.628], [5.168, 4.098, 7.702], [2.117, 0.875, 8.031], [9.774, 1.967, 10.606], [3.246, 7.139, 5.594], [9.157, 5.873, 8.66], [9.879, 1.879, 13.054], [4.183, 7.395, 24.585], [1.013, 5.992, 19.722], [0.685, 10.209, 24.54], [7.495, 2.765, 19.128], [7.563, 2.678, 17.166], [0.685, 3.589, 23.05], [4.185, 8.841, 23.063], [1.176, 6.732, 14.549], [5.937, 5.004, 22.568], [2.357, 4.741, 20.412], [9.188, 6.895, 19.783], [7.637, 9.36, 20.845], [4.184, 3.588, 23.052], [9.137, 4.08, 18.693], [3.141, 0.846, 18.571], [5.937, 10.254, 22.578], [0.684, 4.955, 24.525], [7.682, 10.209, 24.539], [7.687, 4.956, 24.525], [2.435, 5.003, 22.569], [5.649, 3.796, 18.92], [4.137, 0.952, 20.921], [2.462, 10.27, 20.36], [7.682, 2.151, 24.581], [9.013, 8.82, 14.017], [7.682, 7.396, 24.584], [3.392, 6.614, 17.263], [5.934, 6.251, 24.155], [9.593, 10.38, 20.454], [4.182, 2.149, 24.583], [0.685, 8.843, 23.065], [4.203, 2.289, 19.459], [8.84, 4.17, 16.627], [2.435, 2.474, 22.768], [9.435, 7.728, 22.773], [7.684, 8.842, 23.064], [9.433, 10.255, 22.583], [5.683, 5.173, 20.407], [5.934, 7.728, 22.772], [2.434, 10.255, 22.581], [9.434, 6.25, 24.155], [9.433, 1.008, 24.164], [2.434, 6.251, 24.155], [3.842, 6.184, 20.352], [0.453, 7.859, 19.071], [0.684, 2.151, 24.58], [9.595, 5.094, 20.377], [5.934, 1.004, 24.162], [0.628, 3.809, 20.978], [1.634, 5.918, 16.259], [2.768, 4.371, 15.178], [2.721, 3.585, 18.834], [0.695, 8.951, 20.963], [4.231, 8.878, 20.886], [0.294, 4.436, 16.449], [9.433, 2.476, 22.77], [4.188, 10.207, 24.537], [7.601, 4.206, 20.785], [4.185, 4.955, 24.525], [6.011, 1.255, 19.129], [0.458, 7.272, 17.187], [8.59, 1.503, 20.075], [5.807, 10.116, 20.39], [9.435, 5.003, 22.568], [5.932, 2.476, 22.769], [7.683, 3.59, 23.051], [2.435, 7.729, 22.773], [4.202, 3.732, 20.995], [4.115, 7.612, 18.914], [2.434, 1.006, 24.163], [0.854, 0.903, 20.16], [0.684, 7.395, 24.584], [5.438, 9.126, 18.595], [7.772, 7.899, 17.832], [2.402, 5.553, 12.577], [7.193, 9.523, 15.892], [5.948, 6.493, 18.979], [2.361, 8.701, 18.977], [9.509, 0.602, 15.384], [1.2, 9.492, 14.397], [0.954, 1.936, 17.7], [9.212, 6.096, 13.754], [5.264, 4.854, 16.42], [6.263, 9.769, 12.107], [5.224, 0.535, 16.552], [9.751, 9.466, 18.694], [7.862, 5.738, 16.103], [7.637, 0.736, 13.941]]}, "structure_after_r2SCAN": {"cell_angstrom": [10.5, 10.5, 30.0], "elements": "O Si Si O Si Si O O O O O O O O Si Si O Si O O Si O Si O O O O O O O O O Si Si Si Si O Si O O O O O O O O O Si Si Si O O Si O Si Si Si O O Si O Si O O O O O O O O Si O O O O Hf O Hf Hf O O Hf O O Hf O O O O O O O O O Hf O O O O Hf Hf O Hf Hf Hf O O Hf O Hf O O Hf Hf Hf O Hf O Hf Hf O Hf O O O O O O O O O O O O Hf O O Hf O O Hf Hf O O O Ba Ba O O O O Ba Ba Ba Ba Ba Ba O O O", "tags": "0011110101001001111010101000011110000011100111111000010001011110000010012121122121112112222211121212122112222122222112121111111221211112222112121111111111111111", "positions_angstrom": [[3.792, 8.636, 7.802], [7.759, 6.128, 6.069], [9.065, 1.172, 9.496], [2.618, 8.606, 12.333], [10.439, 8.807, 9.062], [7.716, 9.808, 14.648], [2.529, 9.743, 5.873], [4.12, 5.393, 10.035], [0.84, 8.974, 7.676], [9.647, 7.372, 9.135], [9.82, 1.981, 8.205], [0.315, 0.647, 6.185], [1.554, 0.457, 11.896], [5.934, 2.507, 5.779], [5.158, 8.145, 8.543], [2.274, 2.737, 14.744], [7.909, 3.517, 11.838], [3.186, 1.012, 9.255], [2.345, 2.789, 13.036], [5.305, 6.587, 8.161], [8.277, 1.624, 14.18], [7.894, 6.068, 7.68], [5.11, 6.38, 10.946], [7.062, 10.428, 5.733], [6.29, 3.282, 9.768], [6.581, 5.103, 5.621], [7.075, 1.338, 7.931], [5.059, 8.904, 5.496], [7.426, 7.683, 5.66], [5.211, 7.93, 10.184], [3.751, 2.528, 15.355], [1.312, 1.546, 15.211], [7.332, 4.276, 10.547], [0.003, 4.905, 6.208], [1.467, 10.311, 6.958], [2.9, 5.617, 6.002], [6.392, 8.9, 7.801], [5.436, 4.038, 6.086], [-0.175, 4.276, 12.258], [4.627, 6.561, 12.42], [7.447, 1.064, 10.132], [0.161, 3.307, 6.055], [8.515, 2.015, 5.882], [6.583, 5.669, 10.911], [7.81, 3.05, 14.688], [0.902, 8.801, 10.362], [4.134, 0.907, 12.446], [9.497, 2.965, 11.961], [6.207, 1.746, 9.209], [7.073, 1.446, 6.312], [10.377, 5.223, 7.807], [4.625, 1.343, 8.51], [3.629, 8.592, 6.166], [8.655, 4.807, 9.751], [6.535, 8.962, 6.162], [9.963, 1.967, 6.585], [4.356, 5.309, 8.426], [2.867, 2.13, 10.397], [9.2, 5.596, 5.487], [2.784, 1.612, 12.005], [3.207, 10.071, 10.055], [2.097, 9.554, 11.18], [9.454, 10.097, 9.243], [1.372, 5.433, 5.534], [4.016, 4.548, 5.415], [2.956, 5.472, 7.628], [5.168, 4.098, 7.702], [2.117, 0.875, 8.031], [9.793, 2.031, 10.654], [3.246, 7.139, 5.594], [9.157, 5.873, 8.66], [9.492, 1.813, 13.127], [3.124, 7.163, 24.444], [-0.035, 5.776, 19.588], [-0.374, 9.977, 24.399], [6.51, 2.616, 18.959], [6.492, 2.599, 16.984], [-0.374, 3.357, 22.909], [3.126, 8.609, 22.922], [0.592, 6.765, 14.387], [4.878, 4.772, 22.427], [1.31, 4.53, 20.282], [8.151, 6.687, 19.613], [6.599, 9.193, 20.702], [3.125, 3.356, 22.911], [8.165, 3.913, 18.51], [2.082, 0.642, 18.441], [4.878, 10.022, 22.437], [-0.375, 4.722, 24.384], [6.623, 9.976, 24.398], [6.628, 4.723, 24.384], [1.376, 4.771, 22.428], [4.603, 3.614, 18.775], [3.094, 0.75, 20.776], [1.42, 10.063, 20.224], [6.623, 1.919, 24.44], [8.565, 8.7, 13.884], [6.623, 7.163, 24.443], [2.488, 6.504, 17.14], [4.875, 6.018, 24.014], [8.553, 10.153, 20.305], [3.124, 1.917, 24.442], [-0.374, 8.61, 22.924], [3.159, 2.082, 19.303], [7.909, 4.046, 16.452], [1.376, 2.242, 22.627], [8.376, 7.496, 22.632], [6.625, 8.61, 22.923], [8.374, 10.022, 22.442], [4.627, 4.961, 20.275], [4.875, 7.496, 22.631], [1.375, 10.023, 22.44], [8.375, 6.017, 24.014], [8.374, 0.775, 24.023], [1.375, 6.018, 24.014], [2.805, 5.964, 20.187], [-0.556, 7.642, 18.925], [-0.375, 1.919, 24.439], [8.566, 4.901, 20.238], [4.875, 0.771, 24.021], [-0.419, 3.595, 20.833], [0.783, 5.873, 16.103], [1.951, 4.329, 15.092], [1.671, 3.389, 18.696], [-0.355, 8.727, 20.815], [3.215, 8.667, 20.734], [-0.679, 4.461, 16.134], [8.374, 2.244, 22.628], [3.129, 9.975, 24.396], [6.576, 3.964, 20.627], [3.126, 4.722, 24.384], [5.026, 1.106, 19.05], [-0.491, 7.121, 17.025], [7.688, 1.265, 19.626], [4.774, 9.936, 20.258], [8.376, 4.771, 22.427], [4.874, 2.243, 22.628], [6.624, 3.358, 22.91], [1.376, 7.497, 22.632], [3.148, 3.507, 20.851], [3.138, 7.462, 18.823], [1.375, 0.773, 24.022], [-0.177, 0.689, 20.067], [-0.375, 7.163, 24.443], [4.466, 8.98, 18.445], [6.766, 7.738, 17.672], [2.029, 5.562, 12.592], [6.432, 9.303, 15.455], [4.96, 6.321, 18.895], [1.347, 8.487, 18.858], [8.771, 0.479, 15.338], [0.574, 9.682, 14.184], [-0.091, 1.761, 17.642], [8.63, 6.026, 13.728], [4.38, 4.76, 16.377], [5.187, 9.288, 12.601], [4.751, 0.557, 16.453], [8.717, 9.228, 18.556], [6.945, 5.606, 15.946], [7.15, 0.538, 13.611]]}, "run_times": ["melt and quench of 2 cells with the learned potential PET-MAD, 64 runs (160 atoms): 2,282 to 7,462 s each on 4 vCPUs (AMD EPYC, Intel Xeon).", "r²SCAN relaxation, 126 runs (160 atoms): 100 to 864 s each on 16 vCPUs (AMD EPYC, Intel Xeon).", "HSE06 single point, 4 runs (160 atoms): 441 to 710 s each on 16 vCPUs (AMD EPYC, Intel Xeon)."]}